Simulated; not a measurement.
{"formula": "WO3", "space_group": "Im-3", "property": "lattice thermal conductivity", "of": {"temperature_K": 300}, "method": {"name": "harmonic phonons by finite displacements in r²SCAN", "program": "Our DFT code for the forces and phonopy 4.13 for the interpolation, with our own scripts for the force constants and sums", "known_error": "In our tests of r²SCAN, 11 of 136 crystals with a measured structure had an imaginary mode, and in 7 crystals whose lowest mode was at 20i to 73i cm⁻¹, VASP's lay within 9 cm⁻¹ of it."}, "notes": ["The values leave out spin–orbit coupling.", "The remaining notes are on the crystal's structure and ground state.", "The gap in r²SCAN is typically 20 to 30% too narrow, by our tests.", "With spin–orbit coupling a gap in r²SCAN is usually too narrow, so it needn't be nearer the real one than the gap without."], "caution": "The crystal's structure or ground state is in some doubt; see the notes after the results.", "structure": {"cell": {"a": 7.476}, "sites": [["W", "8c", 0.25, 0.25, 0.25], ["O", "24g", 0, 0.2159, 0.2802]], "relaxed_in": "r²SCAN", "starting_structure": "a calculated one from the Materials Project"}, "values": {"conductivity_W_per_m_K": null}, "ground_state": {"method": "r²SCAN", "program": "our DFT code", "energy_above_hull_meV_per_atom": 41, "magnetic_order": "none"}, "notes_on_the_results": {"notes": ["No conductivity was calculated, since the Boltzmann equation needs every phonon to be real.", "There are imaginary modes at 3 of the 3 wavevectors that were calculated. The lowest calculated mode is 284i cm⁻¹ at Γ. It has 76% of its kinetic energy on O and 24% on W. O moves furthest. So the crystal would distort at 0 K.", "The remaining notes are on the crystal's structure and ground state.", "The crystal lies 41 meV per atom above another structure of this formula, a measured one (COD 2106293) in space group P-1."]}, "run_times": {"this_property": ["Our DFT code, r²SCAN single point (16 atoms, 6×6×6 k-mesh): 17 s on 4 vCPUs (AMD EPYC).", "Our DFT code, r²SCAN single point, 23 runs: from 15 s (16 atoms, 6×6×6 k-mesh) to 44 s (32 atoms, 108 k-points) on 16 vCPUs (AMD EPYC), summing to 13 min.", "Our DFT code, r²SCAN DFPT permittivity and Born charges with their ground state (16 atoms, 5×5×5 k-mesh, further k-points of its own for the field's response): 32 s on 16 vCPUs (AMD EPYC).", "phonopy, phonon spectrum and thermal properties from given force constants (16 atoms): 4 s on 4 vCPUs (Intel Xeon).", "phonopy, phonon density of states from given force constants (16 atoms): 2 s on 4 vCPUs (Intel Xeon).", "Together these used 3.6 vCPU-hours."]}}